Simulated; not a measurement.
{"material": "amorphous HfSiO₄", "defect": "interstitial B", "method": "These results are calculated by density functional theory, in the hybrid HSE06 unless a key names another functional. The film is modelled by 6 periodic cells, with no surface, which were chosen from 8 for a low energy, a wide gap and few dangling bonds. First the learned potential PET-MAD-S 1.6 quenched them from the melt at about 70 K/ps, with springs to keep hot anions from pairing. r²SCAN then aged each by keeping whichever of over 100 local disturbances lowered it, and r²SCAN+rVV10 relaxed it to zero stress. Plain r²SCAN then relaxed its atoms once more. Each site is a random hollow of a cell. The film only relaxes about the defect, and isn't melted or annealed with it, so an impurity that was there during growth may be bonded otherwise. The search can move the defect by a bond or more, and to another place at each charge. Our plane-wave PAW DFT code relaxed each charge at fixed volume and spin, first in r²SCAN (500 eV) from distorted starts and from the neighbouring charges' structures, and then in HSE06 (450 eV) from the best of those, at Γ. Spin–orbit coupling and zero-point motion are left out. Charged cells have Kumagai and Oba's correction, and vertical levels that of Gake et al., both in our own code, with the film's dielectric constants from perturbation theory in r²SCAN, at Γ in one to three of its cells.", "known_error": "In our tests, mostly on vacancies, H and main-group guests in oxides and nitrides, a site's thermodynamic level in HSE06 moved by 0.05 eV in VASP at the same structures (root mean square), by 0.2 in a cell four times as large, and by 0.2 with 60% more starts, which moved a mean of six sites by 0.1. Most hardly moved, and a few by 1 eV or more. Those starts moved HSE06's vertical levels by 0.4 eV, and formation energies in both HSE06 and r²SCAN by 0.2, apart from two sites in Si₃N₄. Where we compared them, HSE06's gaps of such cells lay from about 1.5 eV under measured ones (SiO₂ and AlN) to about 1 over (Nb₂O₅), so whether a level near an edge is in a real film's gap isn't settled.", "check_against_measurements": "In HSE06, eleven vertical levels in amorphous oxides were 0.9 eV from measured absorption, photoemission and detrapping energies (root mean square), which misses our bar of 0.6, though an absorption also has the attraction that these leave out. The error in a change was 1.2 eV, against 2.1 for predicting none. HSE06's thermodynamic levels in two silicate glasses failed against redox potentials in melts: under 80% of pairs were in order, and changes were worse than predicting none. A melt compensates each charge and these cells don't, and the errors follow the defect's charge, by about 1 eV for each unit.", "definitions": "A level is the Fermi level at which two relaxed charges are equal in energy, whatever barrier lies between them. A vertical level keeps the atoms of its first charge, and has no attraction between electron and hole. Each method's edges are its own highest filled and lowest empty levels of the same cell with nothing added. They can be tail states, and they and the film's own traps can lie on the miscoordinated atoms that a fast quench leaves. U is the level at which a charge gains an electron less that at which it loses one. It is given only at sites where every carrier is on or beside the defect, and the spin on the B changes in both steps with no bond between anions made or broken, so its mean needn't be the difference of the mean levels. A carrier counts as spread if under about half of it lies in a sphere of 15 atoms' volume. So small a cell can't hold a shallow, hydrogen-like state. A state with no unpaired electron is spin-restricted. Each method has its own state of each charge, which is the lowest that it found, except that one with a spread carrier has to be 0.7 eV lower to count, and one with a carrier trapped elsewhere 0.5 eV. Charges that weren't tried can be lower, as the film itself can trap further carriers. A bond is any contact within 0.45 Å of the covalent radii's sum that no third atom bridges at over 80°. Formation energies have the Fermi level at the method's own valence edge, and exchange atoms with α-rhombohedral B. They leave out what the glass itself gained, where undoing the defect shows a gain. If the B held all the change, its formal valence would be the charge.", "charges_tried": ["+3", "+2", "+1"], "sites": 6, "levels": [{"charges": "+3/+2", "above_valence_edge_in_hse06_ev": {"mean": 4.13, "standard_deviation": 0.34, "sites": 6}, "below_conduction_edge_in_hse06_ev": {"mean": 1.81, "standard_deviation": 0.36, "sites": 6}, "above_valence_edge_by_site_in_hse06_ev": [4.06, 3.88, 4.42, 4.24, 3.64, 4.56], "above_valence_edge_where_all_carriers_are_on_or_beside_the_defect_in_hse06_ev": {"mean": 4.19, "standard_deviation": 0.29, "sites": 4}, "above_valence_edge_in_r2scan_ev": {"mean": 3.24, "standard_deviation": 0.36, "sites": 6}, "notes_on_hse06": ["At 2 of the 6 sites a carrier lies mainly on the film's atoms beyond the defect's first neighbours at charge +2, in a trap that the film has anyway or that the defect made."]}, {"charges": "+2/+1", "above_valence_edge_in_hse06_ev": {"mean": 2.68, "standard_deviation": 0.61, "sites": 6}, "below_conduction_edge_in_hse06_ev": {"mean": 3.26, "standard_deviation": 0.65, "sites": 6}, "above_valence_edge_by_site_in_hse06_ev": [2.45, 1.86, 2.39, 2.93, 3.68, 2.77], "above_valence_edge_where_all_carriers_are_on_or_beside_the_defect_in_hse06_ev": {"mean": 2.5, "standard_deviation": 0.47, "sites": 4}, "above_valence_edge_in_r2scan_ev": {"mean": 1.91, "standard_deviation": 0.58, "sites": 6}, "notes_on_hse06": ["At 2 of the 6 sites a carrier lies mainly on the film's atoms beyond the defect's first neighbours at charge +2, in a trap that the film has anyway or that the defect made."]}, {"charges": "+3/+1", "above_valence_edge_in_hse06_ev": {"mean": 3.41, "standard_deviation": 0.31, "sites": 6}, "below_conduction_edge_in_hse06_ev": {"mean": 2.53, "standard_deviation": 0.35, "sites": 6}, "above_valence_edge_by_site_in_hse06_ev": [3.26, 2.87, 3.41, 3.58, 3.66, 3.66], "above_valence_edge_in_r2scan_ev": {"mean": 2.57, "standard_deviation": 0.3, "sites": 6}}], "vertical_levels": [{"from_charge": "+2", "to_charge": "+3", "above_valence_edge_in_hse06_ev": {"mean": 1.25, "standard_deviation": 0.81, "sites": 4}, "below_conduction_edge_in_hse06_ev": {"mean": 4.67, "standard_deviation": 0.77, "sites": 4}, "above_valence_edge_by_site_in_hse06_ev": [1.36, 1.42, null, 2.09, null, 0.14], "notes_on_hse06": ["At 2 of the 6 sites there is no value, as a carrier lay away from the defect, the orbital nearest the gap wasn't the defect's, the changed state wasn't found on it, or a calculation failed. The mean leaves such sites out."]}, {"from_charge": "+2", "to_charge": "+1", "above_valence_edge_in_hse06_ev": {"mean": 4.6, "standard_deviation": 0.38, "sites": 2}, "below_conduction_edge_in_hse06_ev": {"mean": 1.26, "standard_deviation": 0.36, "sites": 2}, "above_valence_edge_by_site_in_hse06_ev": [4.87, null, null, null, null, 4.34], "notes_on_hse06": ["At 4 of the 6 sites there is no value, as a carrier lay away from the defect, the orbital nearest the gap wasn't the defect's, the changed state wasn't found on it, or a calculation failed. The mean leaves such sites out."]}, {"from_charge": "+1", "to_charge": "+2", "above_valence_edge_in_hse06_ev": {"mean": 0.31, "standard_deviation": 0.81, "sites": 6}, "below_conduction_edge_in_hse06_ev": {"mean": 5.63, "standard_deviation": 0.86, "sites": 6}, "above_valence_edge_by_site_in_hse06_ev": [-0.1, -0.64, -0.04, 0.0, 1.38, 1.23], "notes_on_hse06": ["At 3 of the 6 sites it lies within the valence band."]}], "u_by_charge_in_hse06_ev": {"+2": {"mean": -1.68, "standard_deviation": 0.3, "sites": 4}}, "states_in_hse06": [{"charge": "+3", "sites_where_it_is_the_lowest_of_the_charges_tried_somewhere_in_the_gap": 6, "sites_by_unpaired_electrons": {"0": 6}, "bonds_of_the_added_B": {"O": {"mean_number": 3.2, "mean_length_angstrom": 1.4}}, "formation_energy_in_r2scan_ev": {"mean": -6.3, "standard_deviation": 0.66, "sites": 6}}, {"charge": "+2", "sites_by_where_its_carriers_lie": {"on or beside the defect": 4, "some trapped elsewhere in the film": 2}, "sites_where_it_is_the_lowest_of_the_charges_tried_somewhere_in_the_gap": 1, "sites_by_unpaired_electrons": {"1": 6}, "sites_by_element_with_most_spin": {"B": 4, "Hf": 2}, "the_guests_spin_and_bonds_are_of": "the 4 of these sites with no carrier elsewhere", "spin_on_the_added_B_where_the_state_has_unpaired_electrons": {"mean": 0.5, "standard_deviation": 0.14, "sites": 4}, "bonds_of_the_added_B": {"O": {"mean_number": 2.8, "mean_length_angstrom": 1.42}, "Hf": {"mean_number": 0.5, "mean_length_angstrom": 2.51}}, "formation_energy_in_r2scan_ev": {"mean": -3.06, "standard_deviation": 0.45, "sites": 6}}, {"charge": "+1", "sites_by_where_its_carriers_lie": {"on or beside the defect": 6}, "sites_where_it_is_the_lowest_of_the_charges_tried_somewhere_in_the_gap": 6, "sites_by_unpaired_electrons": {"0": 6}, "bonds_of_the_added_B": {"O": {"mean_number": 2.3, "mean_length_angstrom": 1.42}, "Si": {"mean_number": 0.7, "mean_length_angstrom": 2.0}, "Hf": {"mean_number": 0.2, "mean_length_angstrom": 2.32}}, "formation_energy_in_r2scan_ev": {"mean": -1.15, "standard_deviation": 0.49, "sites": 6}}], "film": {"cells": 6, "atoms_in_a_cell": {"Hf": 18, "O": 72, "Si": 18}, "atoms_of_all_its_cells_by_number_of_bonds_in_r2scan": {"Hf": {"5": 20, "6": 59, "7": 25, "8": 4}, "O": {"2": 219, "3": 196, "4": 17}, "Si": {"4": 107, "5": 1}}, "density_in_r2scan_rvv10_g_per_cm3": 5.42, "static_dielectric_constant_in_r2scan": 9.19, "electronic_dielectric_constant_in_r2scan": 3.09, "gap_in_hse06_ev": 5.94, "gap_in_r2scan_ev": 4.77, "cells_found_to_trap_one_hole_stably_with_nothing_added_in_hse06": "6 of 6", "level_of_that_hole_above_valence_edge_in_hse06_ev": {"mean": 0.82, "standard_deviation": 0.19, "sites": 6}, "cells_found_to_trap_one_electron_stably_with_nothing_added_in_hse06": "6 of 6", "level_of_that_electron_above_valence_edge_in_hse06_ev": {"mean": 5.36, "standard_deviation": 0.13, "sites": 6}}, "run_times": ["a batch of r²SCAN relaxations in our DFT code, 122 runs (108 to 109 atoms): 13 to 834 s each on 16 vCPUs (AMD EPYC, Intel Xeon).", "a batch of HSE06 relaxations in our DFT code, 31 runs (108 to 109 atoms): 52 to 745 s each on 16 vCPUs (AMD EPYC).", "a batch of HSE06 single points in our DFT code, 6 runs (109 atoms): 92 to 198 s each on 16 vCPUs (AMD EPYC)."]}